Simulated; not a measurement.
{"material": "amorphous SiO₂/largely crystalline HfO₂ with an oxide layer of 75% Nb and 25% La", "family": "dipole layers between amorphous silica and largely crystalline hafnia", "design": {"dopant": "Nb", "codopant": "La", "share": 25}, "added_cations_1e14_per_cm2": {"La": 1.81, "Nb": 5.44}, "method": "Learned potentials made this structure. NEP89 quenched the two films, and PET-MAD relaxed them, and then, with every mass set to 25 u, melted the middle of the stack at 5000 K, held it at 3200 K for 4.5 ps, cooled it to 1400 K in 9 ps and then to 100 K, and relaxed it. r²SCAN at 500 eV (PAW, Γ point, dipole correction) then relaxed it for up to 12 steps, towards 0.12 eV/Å. Atoms tagged 0 stayed where the potentials put them, and those tagged 2 moved as one body. The undoped stacks' and crystalline oxides' values were calculated beforehand in the DFT code, with the same PAW files. A threshold shift is the vacuum step of a blank, which is the same stack with a layer of HfO₂, less this stack's.", "check_against_measurements": "This method missed its check: for six elements, differences between mean shifts were 0.32 V off, where 0.25 was allowed and predicting no change gives 0.44. That supports a large change's direction, and not its size. The other quantities are unchecked. No measured shift was compared for Nb.", "limits": "There is no silicon channel, gate metal or fixed charge, and the layer was put at the interface by hand. The potentials have no explicit long-range electrostatics. PET-MAD's energies favour large dipoles more than r²SCAN's do, so it probably exaggerates differences between layers. The slab's free faces can set its gap. The melt's height is fixed by an assumed volume for each oxide, which the added thickness mostly repeats.", "note": "This is one small glass. Its step scatters from glass to glass by 0.6 to 1.2 V, depending on the layer, so only the mean of many is a prediction. A state's shares are as the DFT code divides it among the atoms, and another division would give other shares.", "zero_of_the_shifts": "The blank only adds HfO₂ to HfO₂, which should shift nothing, yet its vacuum step lies 0.26 ± 0.05 V from that of the stack with no layer, for an unknown cause. So the zero of these shifts is unsure by about that much, and those from the blank were mostly more negative than the measured ones. This layer's mean shift is negative from the blank and positive from the stack with no layer, so the calculation doesn't show which way it moves a threshold.", "threshold_shift_of_all_cells_V": {"mean": -0.256, "standard_error": 0.071, "cells": 127, "mean_from_the_stack_with_no_layer": 0.009}, "r2SCAN": {"vacuum_step_hafnia_less_silica_eV": -1.046, "slab_gap_eV": 3.035, "highest_filled_state_shares": {"Si": 0.0, "O": 0.95, "Hf": 0.04, "Nb": 0.01, "La": 0.0}, "lowest_empty_state_shares": {"Si": 0.01, "O": 0.31, "Hf": 0.05, "Nb": 0.63, "La": 0.0}, "threshold_shift_V": -0.887, "largest_force_left_eV_per_angstrom": 0.105, "dopants": {"La": {"effective_coordination_number": 4.61, "oxygen_bond_angstrom": 2.395, "share_of_its_oxygens_on_Si": 0.5, "share_of_its_oxygens_on_Hf": 0.5}, "Nb": {"effective_coordination_number": 4.63, "oxygen_bond_angstrom": 1.928, "share_of_its_oxygens_on_Si": 0.2, "share_of_its_oxygens_on_Hf": 0.52}}, "Si_O_Si_bridges": 43, "oxygens_on_one_Si": 10, "O_O_bonds": 0}, "structure_from_the_learned_potentials": {"cell_angstrom": [10.5, 10.5, 30.0], "elements": "Si O O O O Si Si O O O Si O Si O O Si Si O Si Si O O O O O O O Si O O Si O O O O O O O Si O Si Si O O Si O Si O O O O Si O O O O Si O O O Si O O Si O O Si O O Si Si Si O Hf Hf O O O O O O O O Hf O Hf O O O O O Hf O Hf O Hf O O O O O Hf Hf O O Hf Hf O O O O O Hf Hf O O O O Hf Hf O O O O Hf Hf O O O O Hf Hf O O Hf Hf O Hf Hf O O O Hf O O Nb O O O O O O O Nb O O O O La O O Nb Nb O O La Nb O Nb O", "tags": "00000101101101110010101010110010110000110110010101101101111000011010010022122212111111222121212112212111221211122211112212211211122222211221221111111111111111111111111111", "positions_angstrom": [[2.89, 8.423, 5.966], [7.888, 6.806, 6.314], [8.286, 2.009, 7.293], [9.665, 8.575, 5.818], [4.387, 8.602, 5.391], [6.683, 0.998, 13.858], [6.776, 9.222, 8.848], [4.105, 3.023, 10.157], [5.205, 3.368, 15.071], [8.072, 8.752, 7.984], [2.587, 8.318, 11.64], [9.677, 3.585, 9.887], [1.938, 3.24, 7.033], [7.324, 10.379, 9.82], [6.714, 7.346, 12.368], [9.295, 5.144, 10.035], [1.843, 8.073, 8.507], [3.144, 2.26, 6.554], [6.871, 5.683, 12.099], [1.388, 6.0, 6.508], [6.503, 2.116, 10.652], [4.971, 0.527, 5.801], [6.249, 8.422, 16.592], [1.742, 9.541, 5.609], [6.77, 4.864, 13.467], [8.966, 5.626, 8.502], [8.09, 5.284, 11.123], [6.727, 3.808, 14.727], [0.643, 9.047, 7.966], [0.4, 2.81, 6.729], [10.308, 2.137, 10.181], [2.182, 4.626, 6.27], [4.253, 8.134, 11.75], [6.881, 10.398, 15.035], [7.006, 9.18, 5.556], [5.868, 2.868, 6.245], [1.496, 6.551, 8.039], [10.315, 5.756, 6.21], [1.328, 5.572, 11.725], [6.123, 8.082, 9.814], [8.16, 8.385, 6.389], [7.593, 0.954, 10.995], [7.221, 0.363, 12.458], [10.125, 0.452, 6.338], [8.85, 5.644, 6.879], [1.354, 2.31, 10.76], [0.329, 9.528, 6.428], [2.284, 9.585, 12.549], [4.987, 1.571, 8.304], [9.187, 1.363, 11.105], [0.042, 5.893, 10.763], [9.874, 1.693, 7.31], [6.898, 6.214, 18.591], [5.039, 1.016, 13.849], [2.157, 7.042, 5.531], [5.519, 5.751, 11.111], [5.57, 7.4, 11.152], [2.426, 4.808, 10.812], [1.936, 6.968, 12.254], [5.635, 9.435, 7.721], [4.702, 1.822, 6.712], [6.578, 3.609, 8.607], [3.113, 8.473, 7.583], [10.485, 0.174, 17.459], [2.172, 8.328, 10.057], [1.97, 3.516, 8.618], [2.508, 3.364, 10.124], [10.328, 1.296, 8.795], [8.047, 4.34, 6.415], [5.526, 2.622, 9.448], [7.188, 3.207, 7.137], [5.518, 9.542, 6.107], [3.45, 2.099, 22.782], [10.449, 0.629, 24.175], [0.071, 9.402, 20.494], [6.946, 2.098, 22.786], [5.195, 4.586, 24.551], [5.201, 7.027, 24.602], [5.091, 8.596, 20.93], [5.202, 9.836, 24.548], [4.67, 1.876, 17.236], [9.227, 9.99, 16.7], [9.984, 4.03, 18.981], [3.282, 0.26, 20.553], [1.386, 3.462, 20.891], [0.056, 5.26, 20.529], [10.447, 4.626, 22.594], [10.444, 7.35, 22.789], [10.455, 9.878, 22.59], [3.673, 4.588, 18.309], [1.702, 9.833, 24.546], [3.534, 7.488, 20.202], [3.447, 4.627, 22.596], [3.33, 4.248, 20.318], [10.448, 2.101, 22.788], [6.689, 4.945, 20.309], [1.246, 0.691, 20.621], [3.448, 7.348, 22.792], [8.696, 4.586, 24.55], [0.947, 7.869, 16.506], [6.952, 7.346, 22.783], [2.534, 9.022, 17.102], [5.421, 2.172, 19.124], [1.942, 8.651, 20.997], [1.702, 1.774, 24.598], [3.45, 0.628, 24.173], [7.332, 10.229, 17.057], [8.694, 7.03, 24.609], [7.534, 9.0, 18.778], [7.902, 7.077, 15.014], [8.852, 3.217, 21.064], [3.454, 9.872, 22.591], [6.948, 5.88, 24.178], [8.696, 3.216, 23.077], [2.438, 2.426, 15.018], [3.342, 9.646, 18.923], [7.376, 2.437, 14.1], [2.102, 5.878, 20.48], [6.947, 0.631, 24.177], [8.697, 8.466, 23.074], [10.121, 1.618, 18.158], [1.695, 4.582, 24.55], [8.702, 9.839, 24.542], [8.634, 8.596, 20.977], [8.544, 7.31, 19.241], [1.697, 8.464, 23.074], [5.287, 3.459, 20.851], [7.95, 1.844, 16.751], [3.126, 7.218, 18.23], [5.196, 1.779, 24.604], [5.197, 3.218, 23.076], [5.201, 8.464, 23.075], [1.692, 7.025, 24.604], [6.948, 9.876, 22.593], [10.443, 5.878, 24.18], [7.11, 10.124, 20.431], [9.029, 0.489, 20.427], [1.699, 3.216, 23.074], [3.445, 5.878, 24.182], [8.49, 5.824, 20.64], [8.696, 1.779, 24.604], [6.949, 4.624, 22.595], [10.276, 2.145, 20.196], [4.8, 5.876, 20.414], [10.42, 5.768, 14.795], [8.726, 3.312, 17.411], [5.336, 0.74, 20.64], [3.42, 2.149, 19.714], [5.289, 5.848, 16.179], [0.064, 2.406, 14.073], [7.54, 4.423, 16.044], [10.471, 7.198, 19.767], [6.77, 0.758, 18.689], [0.836, 3.917, 14.748], [1.117, 4.562, 12.957], [3.495, 7.721, 15.82], [1.23, 0.155, 16.419], [10.156, 3.707, 16.298], [4.95, 8.831, 14.493], [7.036, 3.547, 18.83], [3.683, 10.32, 15.753], [7.01, 6.668, 16.564], [9.976, 7.412, 15.462], [8.922, 6.983, 17.248], [2.34, 4.948, 15.799], [0.883, 0.223, 14.028], [4.101, 1.802, 15.481], [0.487, 9.603, 18.56], [3.526, 5.838, 16.867], [10.165, 8.778, 14.231]]}, "structure_after_r2SCAN": {"cell_angstrom": [10.5, 10.5, 30.0], "elements": "Si O O O O Si Si O O O Si O Si O O Si Si O Si Si O O O O O O O Si O O Si O O O O O O O Si O Si Si O O Si O Si O O O O Si O O O O Si O O O Si O O Si O O Si O O Si Si Si O Hf Hf O O O O O O O O Hf O Hf O O O O O Hf O Hf O Hf O O O O O Hf Hf O O Hf Hf O O O O O Hf Hf O O O O Hf Hf O O O O Hf Hf O O O O Hf Hf O O Hf Hf O Hf Hf O O O Hf O O Nb O O O O O O O Nb O O O O La O O Nb Nb O O La Nb O Nb O", "tags": "00000101101101110010101010110010110000110110010101101101111000011010010022122212111111222121212112212111221211122211112212211211122222211221221111111111111111111111111111", "positions_angstrom": [[2.89, 8.423, 5.966], [7.888, 6.806, 6.314], [8.286, 2.009, 7.293], [9.665, 8.575, 5.818], [4.387, 8.602, 5.391], [6.448, 0.915, 13.67], [6.776, 9.222, 8.848], [4.103, 3.012, 10.158], [4.936, 3.288, 14.822], [8.072, 8.752, 7.984], [2.532, 8.255, 11.618], [9.685, 3.582, 9.882], [1.938, 3.24, 7.033], [7.329, 10.427, 9.736], [6.613, 7.265, 12.286], [9.288, 5.138, 10.018], [1.843, 8.073, 8.507], [3.144, 2.26, 6.554], [6.789, 5.624, 11.973], [1.388, 6.0, 6.508], [6.504, 2.133, 10.643], [4.971, 0.527, 5.801], [5.977, 8.325, 16.364], [1.742, 9.541, 5.609], [6.563, 4.754, 13.277], [8.966, 5.626, 8.502], [8.076, 5.26, 11.086], [6.47, 3.71, 14.528], [0.643, 9.047, 7.966], [0.4, 2.81, 6.729], [10.306, 2.136, 10.182], [2.182, 4.626, 6.27], [4.188, 8.043, 11.647], [6.597, 10.308, 14.836], [7.006, 9.18, 5.556], [5.868, 2.868, 6.245], [1.496, 6.551, 8.039], [10.315, 5.756, 6.21], [1.285, 5.543, 11.655], [6.113, 8.106, 9.797], [8.16, 8.385, 6.389], [7.582, 0.954, 10.949], [7.132, 0.272, 12.341], [10.125, 0.452, 6.338], [8.85, 5.644, 6.879], [1.358, 2.295, 10.746], [0.329, 9.528, 6.428], [2.298, 9.506, 12.56], [4.987, 1.571, 8.304], [9.176, 1.348, 11.092], [0.026, 5.933, 10.692], [9.874, 1.693, 7.31], [6.64, 6.117, 18.32], [4.811, 0.946, 13.581], [2.157, 7.042, 5.531], [5.495, 5.706, 10.907], [5.516, 7.34, 11.052], [2.428, 4.824, 10.76], [1.894, 6.914, 12.247], [5.635, 9.435, 7.721], [4.702, 1.822, 6.712], [6.578, 3.609, 8.607], [3.113, 8.473, 7.583], [10.213, 0.089, 17.201], [2.104, 8.327, 10.057], [1.97, 3.516, 8.618], [2.509, 3.358, 10.119], [10.328, 1.296, 8.795], [8.047, 4.34, 6.415], [5.524, 2.627, 9.444], [7.188, 3.207, 7.137], [5.518, 9.542, 6.107], [3.179, 2.004, 22.491], [10.178, 0.533, 23.884], [-0.191, 9.298, 20.214], [6.674, 2.003, 22.495], [4.924, 4.491, 24.261], [4.929, 6.932, 24.312], [4.818, 8.506, 20.645], [4.93, 9.74, 24.257], [4.456, 1.746, 16.951], [8.967, 9.908, 16.42], [9.73, 3.933, 18.711], [3.019, 0.167, 20.274], [1.122, 3.367, 20.612], [-0.205, 5.166, 20.251], [10.175, 4.531, 22.304], [10.173, 7.255, 22.498], [10.184, 9.782, 22.3], [3.446, 4.508, 18.029], [1.431, 9.738, 24.255], [3.267, 7.383, 19.926], [3.176, 4.532, 22.305], [3.064, 4.146, 20.024], [10.176, 2.006, 22.498], [6.423, 4.852, 20.037], [0.983, 0.59, 20.342], [3.177, 7.252, 22.501], [8.424, 4.491, 24.259], [0.674, 7.808, 16.212], [6.681, 7.251, 22.492], [2.26, 8.946, 16.847], [5.159, 2.072, 18.85], [1.676, 8.558, 20.707], [1.431, 1.679, 24.307], [3.179, 0.533, 23.882], [7.073, 10.137, 16.828], [8.423, 6.935, 24.319], [7.295, 8.905, 18.506], [7.654, 6.991, 14.761], [8.582, 3.119, 20.775], [3.183, 9.777, 22.3], [6.677, 5.785, 23.888], [8.425, 3.121, 22.786], [2.174, 2.364, 14.802], [3.091, 9.575, 18.634], [7.143, 2.346, 13.924], [1.846, 5.777, 20.194], [6.676, 0.535, 23.886], [8.426, 8.371, 22.783], [9.849, 1.525, 17.904], [1.424, 4.487, 24.26], [8.431, 9.744, 24.252], [8.366, 8.491, 20.692], [8.29, 7.208, 18.965], [1.426, 8.368, 22.783], [5.02, 3.365, 20.567], [7.694, 1.744, 16.51], [2.828, 7.132, 17.961], [4.924, 1.684, 24.314], [4.926, 3.123, 22.786], [4.93, 8.369, 22.785], [1.42, 6.93, 24.313], [6.677, 9.781, 22.303], [10.172, 5.783, 23.889], [6.85, 10.033, 20.159], [8.772, 0.387, 20.155], [1.427, 3.121, 22.784], [3.174, 5.783, 23.891], [8.235, 5.717, 20.362], [8.425, 1.684, 24.313], [6.678, 4.529, 22.304], [10.018, 2.043, 19.94], [4.538, 5.782, 20.134], [10.147, 5.669, 14.512], [8.455, 3.211, 17.182], [5.064, 0.646, 20.37], [3.154, 2.057, 19.419], [5.034, 5.782, 15.873], [-0.179, 2.324, 13.826], [7.267, 4.338, 15.831], [10.21, 7.1, 19.484], [6.521, 0.667, 18.446], [0.584, 3.822, 14.547], [0.99, 4.455, 12.78], [3.228, 7.649, 15.577], [0.966, 0.107, 16.181], [9.876, 3.631, 16.059], [4.669, 8.771, 14.266], [6.765, 3.447, 18.566], [3.382, 10.255, 15.491], [6.753, 6.587, 16.306], [9.711, 7.318, 15.178], [8.674, 6.894, 16.974], [2.067, 4.892, 15.573], [0.623, 0.122, 13.833], [3.84, 1.712, 15.215], [0.221, 9.509, 18.285], [3.283, 5.768, 16.601], [9.909, 8.668, 13.923]]}, "run_times": ["melt and quench of 2 cells with the learned potential PET-MAD, 64 runs (170 atoms): 2,543 to 5,488 s each on 4 vCPUs (AMD EPYC, Intel Xeon).", "r²SCAN relaxation, 128 runs (170 atoms): 110 to 845 s each on 16 vCPUs (AMD EPYC, Intel Xeon).", "HSE06 single point, 4 runs (170 atoms): 463 to 545 s each on 16 vCPUs (AMD EPYC)."]}